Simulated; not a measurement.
{"formula": "La2Au3GaAl4", "space_group": "P-4m2", "property": "optical response and colour of a metal", "method": {"name": "r²SCAN", "program": "dft", "known_error": "In our tests on 21 metals, its reflectance near 633 nm missed the measured one by 4 percentage points in the median, but by 19 to 28 in copper, TiN and AuAl₂, and in an earlier test by 38 in VN."}, "notes": ["The spectrum is that of independent particles, without local fields or spin–orbit coupling. The free electrons' damping isn't calculated, but taken as 0.1 eV. The transitions between bands are smeared by 0.1 eV, and their lifetimes, which would smooth peaks and dips, are left out.", "A reflectance is a flat surface's at normal incidence, and the colour is that of its mirror reflection in daylight. They and ε are means over polarisations. The film is free-standing and has that mean ε, and the sunlight is AM1.5G. The sphere is far smaller than the wavelength, and a value for a range is a mean over photon energy. The dip is the lowest clear local minimum from 390 to 750 nm, and its place is only rough.", "r²SCAN puts the filled d bands of Au too high, so any transitions from them begin too low, in a true metal by some tenths of an eV. r²SCAN misplaces the f levels of La, so the transitions from or to them are unreliable.", "The lowest plasmon is taken as the first energy at which ε₁ rises through zero with an ε₂ under 2, or under 5 if that zero is sharp. The strongest peak of energy loss can lie far higher. Over 8 eV ε₁ often grazes zero, so the plasmon can be many eV wide, and another zero could have counted. Its energy hasn't been tested against measurement."], "values": {"unscreened_plasma_energy_of_free_electrons_eV": 4.76, "least_unscreened_plasma_energy_over_polarisations_eV": 3.33, "polarisation_of_plasmon_and_onset": "across c", "lowest_plasmon_eV": 13.02, "interband_onset_eV": null, "reflectance_percent": {"450 nm": 51, "550 nm": 52, "633 nm": 51, "650 nm": 52}, "permittivity_at_633_nm": {"ε1": -0.67, "ε2": 16}, "dip_in_reflectance": {"wavelength_nm": 600, "reflectance_percent": 49}, "interband_ε2": {"0.5 eV": 55, "0.75 eV": 34, "1 eV": 24, "1.25 eV": 20, "1.5 eV": 21, "2 eV": 15, "3 eV": 12, "5 eV": 7.9}, "plasmonic_quality_−ε1/ε2_at_633_nm": 0.04, "colour_CIELAB": {"L*": 77, "a*": -3, "b*": 0, "C*": 3}, "sunlight_absorbed_by_an_opaque_piece_percent": 41, "daylight_through_a_10_nm_film_percent": 26, "width_of_hyperbolic_range_eV": 0.0, "absorption_of_a_small_sphere_in_water_um2_per_um3": {"400 to 700 nm": 17, "700 to 1350 nm": 6.5}, "mean_interband_ε2_from_800_to_2500_nm": 28}, "structure": {"cell": {"a": 4.414, "c": 10.6}, "sites": [["La", "2g", 0, 0.5, 0.247], ["Au", "1a", 0, 0, 0], ["Au", "2g", 0, 0.5, 0.6283], ["Ga", "1b", 0.5, 0.5, 0], ["Al", "1c", 0.5, 0.5, 0.5], ["Al", "1d", 0, 0, 0.5], ["Al", "2g", 0, 0.5, 0.866]], "relaxed_in": "r²SCAN", "starting_structure": "a calculated one from the Alexandria database"}, "ground_state": {"method": "r²SCAN", "program": "dft", "energy_above_hull_meV_per_atom": 0, "magnetic_order": "none"}, "notes_on_the_results": {"notes": ["The free electrons' plasma energy is 4.76 eV (5.3 across c and 3.3 along c). The plasmon is given for light polarised across c, where the crystal conducts best. That polarisation's ε₁ first rises through zero at 2.00 eV, but with an ε₂ of 15 that is too damped to count as a plasmon. The lowest zero that is sharp, or has little loss, is the plasmon at 13.02 eV.", "For light polarised across c, the ε₂ of the transitions between bands is already over 1 at 0.3 eV, the lowest energy that is looked at, so no onset is given. A clear window, in which it stays under 1 just above the plasmon, is looked for only where the plasmon lies under 5 eV.", "The absorption of a small sphere of it in water has no strong, clear peak between 0.5 and 5 eV, but rises to 69 μm² per μm³ by 5 eV. The sphere's plasmon needs ε₁ near −3.5 and a small ε₂.", "From 2.72 eV to 3.48 eV, ε₁ is negative for one polarisation and positive for another, and that is the widest of several such stretches. But to count as hyperbolic it has to be larger in size than ε₂ in both, and no such range is 0.05 eV wide. Within that stretch it comes nearest at 3.28 eV, where ε is −1.7 + 11i across c and 1.0 + 12i along c."]}, "run_times": {"this_property": ["r²SCAN single point with independent-particle optics (10 atoms, 294 k-points, 147-point k-mesh for the optics, 138 bands, k·p interpolation between the k-points): 75 s on 4 vCPUs (AMD EPYC)."]}}